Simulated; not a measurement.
{"formula": "Na4BiSb3Te8", "space_group": "R-3m", "property": "orbital make-up of the electronic states", "method": {"name": "r²SCAN+rVV10, with Löwdin's projections of the states", "program": "our DFT code", "known_error": "In our tests on 61 crystals, our DFT code and VASP agreed within 0.05 eV on a centre and 1 point on a share nine times in ten, but another choice of orbitals often changes a share by 10 to 60% of itself, and typically moves a centre by 0.1 eV, or by 0.3 for an early metal's d and 0.7 for a metal's p."}, "notes": ["Our DFT code projects the states on free atoms' orbitals, made orthogonal by Löwdin's method, and our own script averages over energy, so counts and shares are approximate.", "A shell's centre is the mean energy of the middle 80% of its filled states, over all its element's atoms, and its marks are the means around their 10% and 90% points. Its count includes its share of the bonds, so a formally empty shell has one too.", "Energies are from the valence-band top, and states are counted down to −17 eV. A shell may have gaps between its marks, so its centre is a mean and needn't be a level. Weight in a distant band can pull a mark far out, and the centre too.", "The shares of the highest filled and the lowest empty state are means over any states that are degenerate with them. Those within 0.3 eV can differ, since a flatter band nearby can outweigh that state.", "The rest of the states lies in shells that aren't named, such as most elements' outer s, or in no orbital, as between the atoms. Most metals' empty p shells aren't projected on, so their neighbours' counts and shares take in part of that weight.", "These states are calculated without spin–orbit coupling, which would split Bi 6p, Sb 5p and Te 5p.", "The remaining notes are on the crystal's structure and ground state.", "Without spin–orbit coupling, the gap in r²SCAN+rVV10 of a compound of Pb, Bi or Po can be far wider than the real one, as it is in PbTe and Bi₂Te₃.", "With spin–orbit coupling a gap in r²SCAN+rVV10 is usually too narrow, so it needn't be nearer the real one than the gap without."], "values": {"filled_shells": {"Bi 6s": {"electrons_per_atom": 2.0, "centre_eV": -10.57, "lower_mark_eV": -12.6, "upper_mark_eV": -3.9}, "Bi 6p": {"electrons_per_atom": 2.5, "centre_eV": null, "lower_mark_eV": null, "upper_mark_eV": -1.9}, "Sb 5s": {"electrons_per_atom": 2.0, "centre_eV": -8.38, "lower_mark_eV": -11.8, "upper_mark_eV": -1.0}, "Sb 5p": {"electrons_per_atom": 2.6, "centre_eV": null, "lower_mark_eV": null, "upper_mark_eV": -2.0}, "Te 5s": {"electrons_per_atom": 1.8, "centre_eV": -10.57, "lower_mark_eV": -11.9, "upper_mark_eV": -7.6}, "Te 5p": {"electrons_per_atom": 4.6, "centre_eV": -1.98, "lower_mark_eV": -4.4, "upper_mark_eV": -0.5}}, "shares_within_0.3_eV_of_the_valence_band_top_percent": {"Te 5p": 82, "Sb 5s": 14, "Bi 6s": 1, "Sb 5p": 1, "the rest": 2}, "shares_within_0.3_eV_of_the_conduction_band_bottom_percent": {"Sb 5p": 49, "Te 5p": 17, "Te 5s": 15, "Bi 6p": 9, "the rest": 10}, "shares_of_the_highest_filled_state_percent": {"Te 5p": 83, "Sb 5s": 13, "Bi 6s": 1, "the rest": 2}, "shares_of_the_lowest_empty_state_percent": {"Sb 5p": 55, "Te 5s": 21, "Bi 6p": 9, "Te 5p": 6, "the rest": 9}}, "structure": {"cell": {"a": 8.792, "c": 22.501}, "sites": [["Na", "3a", 0, 0, 0], ["Na", "9e", 0.5, 0, 0], ["Bi", "3b", 0, 0, 0.5], ["Sb", "9d", 0.5, 0, 0.5], ["Te", "6c", 0, 0, 0.2446], ["Te", "18h", 0.1641, 0.8359, 0.0878]], "relaxed_in": "r²SCAN+rVV10", "starting_structure": "a calculated one from the Alexandria database"}, "ground_state": {"method": "r²SCAN+rVV10", "program": "our DFT code", "energy_above_hull_meV_per_atom": 1, "magnetic_order": "none"}, "notes_on_the_results": {"notes": ["Part of Bi 6p lies far down, among the s bands, which pull its lower mark down to −9.1 eV, and can pull its centre too, which comes out at −3.59 eV, so neither is given as a value.", "Part of Sb 5p lies far down, among the s bands, which pull its lower mark down to −8.9 eV, and can pull its centre too, which comes out at −3.66 eV, so neither is given as a value."]}, "run_times": {"this_property": ["Our DFT code, r²SCAN+rVV10 single point with density of states (16 atoms, 4×4×4 k-mesh, 8×8×8 k-mesh for the density of states): 41 s on 16 vCPUs (Intel Xeon)."]}}